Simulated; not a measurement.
{"formula": "YSc3Se6", "space_group": "P2_1/m", "property": "point defect", "of": {"defect": "Zr on Y's site"}, "method": {"name": "r²SCAN supercell at one k-point, searched from several starting structures in PBEsol, corrected for its size, and set against HSE06's band edges", "program": "VASP 6.6.1, with our DFT code for the band edges and the permittivity, and pydefect 0.10.1 for the correction"}, "notes": ["Charges from +1 to −1 were calculated, in a supercell of 60 atoms whose images lie 11.4 Å apart. There, at one mean-value k-point, away from Γ, VASP relaxed ten defect structures with PBEsol, and then, with r²SCAN, the best at each charge that the defect held. A relaxation stops, often at its first step in the second functional, once it is predicted to gain under 4 meV more in the first or 8 meV in the second, and that gain is counted. One that runs out of steps may have up to 50 meV left. The size correction (after Kumagai and Oba) uses a static permittivity of 18 to 22 by axis.", "Only the nearest neighbours are listed, so longer bonds may be left out."], "caution": "Some of these results are doubtful; see the notes after them.", "values": {"host_band_gap_eV": 1.17, "stable_charges": [1, 0], "transition_levels": [{"charges": "+1/0", "above_valence_band_eV": 1.09, "below_conduction_band_eV": 0.08}], "formation_energy_with_fermi_level_at_valence_band_top_eV": {"+1": -0.28, "0": 0.81}, "formation_energy_with_fermi_level_in_mid_gap_eV": 0.31, "growth_for_these_energies": {"favours_the_defect": "most", "chemical_potentials_from_elements_at_0_K_eV": {"Zr": -1.37, "Y": -2.89}, "in_equilibrium_with": ["the phases into which the crystal would decompose, in its place", "solid Y₂Se₃ from the Materials Project", "solid Zr₂Se₃ (structure by analogy)"]}, "unpaired_electrons": {"+1": 0, "0": 1}}, "structure": {"cell": {"a": 11.561, "b": 3.909, "c": 11.381, "beta": 112.37}, "sites": [["Y", "2e", 0.0491, 0.25, 0.2056], ["Sc", "2e", 0.1662, 0.25, 0.5957], ["Sc", "2e", 0.437, 0.25, 0.338], ["Sc", "2e", 0.7058, 0.25, 0.9802], ["Se", "2e", 0.1064, 0.25, 0.9684], ["Se", "2e", 0.3923, 0.25, 0.5616], ["Se", "2e", 0.4534, 0.25, 0.113], ["Se", "2e", 0.7418, 0.25, 0.757], ["Se", "2e", 0.7911, 0.25, 0.2385], ["Se", "2e", 0.9264, 0.25, 0.5878]], "relaxed_in": "r²SCAN", "starting_structure": "a calculated one from the Alexandria database"}, "ground_state": {"method": "r²SCAN", "program": "our DFT code", "energy_above_hull_meV_per_atom": 38, "magnetic_order": "none"}, "notes_on_the_results": {"notes": ["Aligned by the mean electrostatic potential, HSE06's valence-band top lies 0.21 eV below r²SCAN's, and its conduction-band bottom 0.18 eV above r²SCAN's, whose gap is 0.78 eV with the supercell's settings. Unless it is said below, a deep level stays put while those edges move, so its depth changes by that edge's shift.", "At a charge of 0 the electron has a wide orbital made of the band's own states, so that electron's energy is counted from the conduction-band bottom, and moves with it from r²SCAN to HSE06.", "At a charge of +1, it has 8 Se at 2.74 to 2.99 Å, where Y had 8 Se at 2.87 to 3.14 Å. At a charge of 0, with one unpaired electron and 52% of the atoms' spin on one Zr, it has 8 Se at 2.80 to 2.98 Å, where Y had 8 Se at 2.87 to 3.14 Å.", "These energies put the crystal 38 meV per atom above its competing phases of other formulas, so it is taken as level with them, which narrows the chemical potentials' range or fixes them.", "Where Zr has a partly filled d or f shell, its levels are less sure, since r²SCAN misplaces such a shell. At a charge of −1 the extra electrons spread widely from each of the search's usual starting structures that settled in PBEsol, whose conduction band lies too low. So four distorted starting structures were relaxed again at a k-point where that band lies 0.47 eV higher. None gave a settled structure with those electrons localised in the gap. A DX centre isn't ruled out.", "With the Fermi level less than 0.28 eV above the valence-band top its energy is below zero, so it would form until it had pushed the Fermi level back.", "The remaining notes are on the crystal's structure and ground state.", "At its size, the gap in r²SCAN is typically 20 to 40% too narrow, by our tests, and can be under half the real one."], "on_the_method": {"known_error": "Twenty donors' levels were 0.15 eV from measured ones on average, but the seven deeper than 0.1 eV were 0.4 off and the worst 1.4; formation energies were 0.5 eV off for Schottky and Frenkel pairs, nearly all in halides, and a like calculation of neutral oxygen vacancies was 0.8 eV off."}}, "run_times": {"this_property": ["Our DFT code, r²SCAN single point (20 atoms, 24 k-points): 44 s on 4 vCPUs (Intel Xeon).", "Our DFT code, HSE06 single point (20 atoms, 48 k-points): 3.9 min on 32 vCPUs (Intel Xeon).", "Our DFT code, r²SCAN single point with band energies (20 atoms, 48 k-points, bands at 4 k-points): 11 s on 16 vCPUs (AMD EPYC).", "Our DFT code, r²SCAN DFPT Γ-point phonons, permittivity and Born charges with their ground state (20 atoms, 90 k-points, further k-points of its own for the field's response): 5.5 min on 16 vCPUs (AMD EPYC).", "pydefect, finite-size charge corrections, 9 runs: 2 to 3 s each on 4 vCPUs, summing to 21 s.", "Its runs, timed or not, include those on the perfect crystal, and any on an element, but not those behind its hull of competing phases."]}}